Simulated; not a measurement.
{"formula": "Ba2Pt2Ag", "space_group": "Immm", "property": "relaxed structure and formation energy", "method": {"name": "r²SCAN", "program": "our DFT code", "known_error": "On alloys and other crystals with few anions or none in our tests, it missed measured formation enthalpies by 0.05 eV per atom and volumes by 1.5% on average. Its competing phases and elements may have used any of our builds. Put on one zero, their energies agreed within 0.13 meV per atom in nine of ten, but about one magnetic run in fifty ended in another state."}, "notes": ["A learned potential took the relaxation's first steps, and DFT finished it. No distortion of lower symmetry was looked for, except any that an order of spins or orbitals brings, so the crystal may be unstable against one.", "The values with spin–orbit coupling rest on a further run, with no atom moved. All the others leave it out. In our tests on six compounds, our DFT code and VASP differed by 0.01 eV per atom on average in the coupling's effect on the formation energy.", "The hull is built from a list of measured and predicted phases of these elements, in the same method. Most of those were relaxed by a learned potential and then loosely by DFT, which in a few left the potential's cell as it was.", "In our tests the cohesive energies of 22 transition metals missed by 0.4 eV per atom on average, and a compound carries its elements' errors in proportion.", "The states at the Fermi level are averaged over about 0.1 eV.", "The formation energy is relative to bcc Ba, fcc Pt and fcc Ag.", "Our list of phases has no other structure of this formula, so none was compared."], "structure": {"cell": {"a": 4.844, "b": 5.736, "c": 9.483}, "sites": [["Ba", "4i", 0, 0, 0.3059], ["Pt", "4g", 0, 0.2531, 0], ["Ag", "2b", 0, 0.5, 0.5]], "relaxed_in": "r²SCAN", "before_relaxation": {"source": "a calculated one from the Alexandria database", "space_group": "Immm", "cell": {"a": 4.88, "b": 5.805, "c": 9.589}, "sites": [["Ba", "4i", 0, 0, 0.3057], ["Pt", "4g", 0, 0.255, 0], ["Ag", "2b", 0, 0.5, 0.5]]}}, "values": {"formation_energy_eV_per_atom": -0.692, "energy_above_hull_meV_per_atom": 28, "cohesive_energy_eV_per_atom": 4.35, "band_gap_eV": 0.0, "states_at_fermi_level_per_eV_per_atom": 0.32, "unenhanced_sommerfeld_coefficient_mJ_per_K2_per_mol_of_atoms": 0.76, "density_g_per_cm3": 9.74, "volume_Å3_per_atom": 26.35, "magnetic_order": "none", "formation_energy_with_spin_orbit_eV_per_atom": -0.655, "band_gap_with_spin_orbit_eV": 0.0, "states_at_fermi_level_with_spin_orbit_per_eV_per_atom": 0.35, "dimensions_of_bonding": 3, "is_polar": false, "nearest_neighbours_Å": {"Pt–Ag": 2.82, "Ba–Pt": 3.24}, "neighbours": {"Ba": "6 Pt (2 at 3.24 and 4 at 3.36 Å), 4 Ag (2 at 3.41 and 2 at 3.78 Å) and 5 Ba (1 at 3.68 and 4 at 3.90 Å)", "Pt": "2 Ag at 2.82 Å, 2 Pt at 2.83 and 2.90 Å and 6 Ba (2 at 3.24 and 4 at 3.36 Å)", "Ag": "4 Pt at 2.82 Å and 8 Ba (4 at 3.41 and 4 at 3.78 Å) [icosahedron]"}, "lowest_mixture_of_other_formulas": [{"formula": "BaPt", "space_group": "P6_3/mmc", "share_of_atoms": 0.56, "formation_energy_eV_per_atom": -0.893, "structure_is_from": "the Materials Project"}, {"formula": "BaAg5", "space_group": "P6/mmm", "share_of_atoms": 0.24, "formation_energy_eV_per_atom": -0.164, "structure_is_from": "the Materials Project"}, {"formula": "Ba2Pt3", "space_group": "Cmce", "share_of_atoms": 0.2, "formation_energy_eV_per_atom": -0.903, "structure_is_from": "OQMD"}], "energy_above_that_mixture_meV_per_atom": 28}, "notes_on_the_results": {"notes": ["The relaxed crystal is itself among the listed phases, one built by analogy with a form of Sr₂Pt₂Ag.", "No lower state came from starting with parallel spins."]}, "run_times": {"relaxation_and_ground_state": ["The learned potential PET-MAD, first guess at the structure, which DFT may not use (5 atoms): 15 s on 4 vCPUs (AMD EPYC).", "Our DFT code, r²SCAN single point, 5 runs (5 atoms): from 8 s (240 k-points, light settings) to 18 s (720 k-points) on 4 vCPUs (AMD EPYC), summing to 58 s.", "Our DFT code, r²SCAN relaxation (5 atoms, 300 k-points, 5 steps): 19 s on 4 vCPUs (AMD EPYC).", "Our DFT code, r²SCAN single point with band energies (5 atoms, 384 k-points, bands at 270 k-points): 31 s on 4 vCPUs (AMD EPYC).", "Our DFT code, r²SCAN single point with density of states (5 atoms, 135 k-points, 1,080-point k-mesh for the density of states): 19 s on 4 vCPUs (AMD EPYC).", "Our DFT code, r²SCAN+SOC single point with density of states (5 atoms, 135 k-points, 1,080-point k-mesh for the density of states): 20 s on 16 vCPUs (AMD EPYC).", "Together these used 15 vCPU-minutes."]}}